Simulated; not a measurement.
{"what": "The passage of one Ir atom through monolayer 1H-MoSe₂ with a vacancy of one Mo and three of its Se neighbours (cut from the upper face).", "series": ["Metals through monolayer 1H-MoSe₂ with a vacancy of one Mo and three of its Se neighbours (cut from the upper face) (the metal changes)", "Ir through openings in monolayer 1H-MoSe₂ (the opening changes)"], "method": "Plane-wave PAW DFT in our DFT code, with a smooth cutoff about 570 eV, Gaussian smearing of 0.01 eV, a dipole correction and a search for lower electronic states at each minimum and top. Structures, and every value that names no other method, are from r²SCAN+rVV10 on Γ alone, at its own lattice constant. The values of HSE06+rVV10, rev-vdW-DF2, RPBE are single points at those structures, and not their own minima or saddles. HSE06's rVV10 has our DFT code's own fitted damping. RPBE has no dispersion. Each value under energies includes the change that r²SCAN+rVV10 gave on a Γ-centred 3×3 k-mesh. The periodic cell is neutral, with one guest, and the sheet free-standing, with no substrate, metal film or field. Energies are static, with no zero-point or thermal terms, and with collinear spin and no spin–orbit coupling.", "search": "The learned potential PET-MAD-S 1.6 proposed the structures: it dropped the atom on up to ten spots of each face (or of one, where they're alike) and put it at 16 random places in the sheet, all within 2.5 Å of the defect's middle. The minima and tops given here were then relaxed in r²SCAN+rVV10, with every atom free and the cell fixed, the tops by a climbing elastic band. The atom was also dropped into the widest channel in r²SCAN+rVV10 itself. The path is the lowest over all those hops, which may be joined through copies by symmetry. Hops that looked far lower than the highest weren't climbed. No path was tried on which the atom stays behind in place of one of the sheet's, so a lower route may exist.", "lab_check": "The barriers are unchecked, as we found no measured one for a metal's passage through a known opening. Against related measurements, mostly on supported sheets or bulk crystals, r²SCAN+rVV10 missed two of our marks. Taking a top under the free atom's energy plus 0.3 eV as passable, it gave 4 of 5 reported outcomes (3 of them inferred with DFT's help), but not the only one that was blocked, Au at bilayer silica. For K on graphene it gave a binding 46% (0.46 eV) stronger, and a height just over 7% lower, than those on graphite, against marks of 25% and 7%. It met our marks on 6 bond lengths in graphene's holes (1.2% off on average; 4 are EXAFS fits of N-doped carbon powders) and on adatoms' sites and magnetism (5 of 6 right, but not Co's site).", "known_errors": "The search can miss a lower path or minimum. A second one, with other random starts and twice the effort, moved 5 of 58 random cases' barriers by over 0.1 eV: one down by 0.4 eV (53%), and four up by 8 to 14%. Another learned potential led DFT to a barrier over 0.1 eV lower in 2 of 27 (by 4 to 5%), and to such a deeper minimum in 1 of 28 (by 7% of its binding). Cells about twice as large moved 10 barriers by 0.05 eV on average (1.5% of their mean, but 45% of the smallest), and their binding energies by up to 7%, though the cases that depend most on the k-mesh weren't among them. In 4 cases VASP, on the same structures, differed by up to 0.02 eV in the barrier (at most 8%) and up to 0.13 eV in the binding energy (29% of that one).", "definitions": "A minimum counts if the guest has pulled none of the sheet's atoms from its place and lies within 3.3 Å of the defect's axis, or else only where no other was found. A landing is the lowest such one that an atom dropped from that side relaxed into, which can lie within the sheet, or at which the proposed paths stopped at over 2.2 Å from the middle on that side, if the way from there has the same top. A barrier is the path's top over that landing, so it leaves out the energy to get away again afterwards. The binding energy is the free atom's and the empty sheet's, less that of the deepest minimum that counts, which needn't lie on the path. A height is over the sheet's middle plane, as that lies about the atom. The solid metal is fcc Ir.", "doubts": ["Some of these results are doubtful; see the notes after them."], "empty_sheet": {"cell": "Mo26Se51", "unstrained_lattice_constant_A": 3.304, "faces_are_alike": false, "widest_straight_channel_radius_to_the_nuclei_A": 1.8, "cell_moment_muB": {"r²SCAN+rVV10": 0.0, "HSE06+rVV10": 0.0, "rev-vdW-DF2": 0.0, "RPBE": 0.0}, "highest_filled_and_lowest_empty_level_from_the_upper_vacuum_eV": {"r²SCAN+rVV10": [-5.38, -4.5], "HSE06+rVV10": [-5.7, -4.41]}, "about": "This is the lowest form that was found from starts near the plain cut. One whose atoms have hopped to other sites could be lower.", "largest_move_as_the_opening_relaxed_A": 2.61, "rebuilt": "Its lowest form that was found, which is used here, has moved one Se from a height of -1.7 to 0.9 Å."}, "free_atom_moment_muB": {"r²SCAN+rVV10": 3.0, "HSE06+rVV10": 3.0, "rev-vdW-DF2": 3.0, "RPBE": 3.0}, "outcome": "In r²SCAN+rVV10 the opening holds the atom 4.8 eV more tightly than the perfect sheet does, so getting away costs more than passing.", "energies": {"barrier_from_above_eV": {"r²SCAN+rVV10": 0.2, "HSE06+rVV10": 0.22, "rev-vdW-DF2": 0.14, "RPBE": 0.12}, "barrier_from_below_eV": {"r²SCAN+rVV10": 0.14, "HSE06+rVV10": 0.13, "rev-vdW-DF2": 0.04, "RPBE": 0.05}, "binding_energy_eV": {"r²SCAN+rVV10": 7.72, "HSE06+rVV10": 7.55, "rev-vdW-DF2": 7.89, "RPBE": 6.89}, "top_over_the_free_atom_eV": {"r²SCAN+rVV10": -7.53, "HSE06+rVV10": -7.33, "rev-vdW-DF2": -7.75, "RPBE": -6.77}, "deepest_minimum_over_the_solid_metal_eV": {"r²SCAN+rVV10": -0.14}, "top_over_the_solid_metal_eV": {"r²SCAN+rVV10": 0.06}, "deepest_minimum_over_an_adatom_on_the_perfect_sheet_eV": {"r²SCAN+rVV10": -4.82, "HSE06+rVV10": -4.75, "rev-vdW-DF2": -4.73, "RPBE": -4.7}, "top_over_an_adatom_on_the_perfect_sheet_eV": {"r²SCAN+rVV10": -4.63, "HSE06+rVV10": -4.53, "rev-vdW-DF2": -4.59, "RPBE": -4.58}}, "agreement": {"barrier_from_above": "The 4 functionals span 0.10 eV (50% of r²SCAN+rVV10's value), and agree on the sign.", "binding_energy": "The 4 functionals span 1.00 eV (13% of r²SCAN+rVV10's value), and agree on the sign.", "top_over_the_free_atom": "The 4 functionals span 0.98 eV (13% of r²SCAN+rVV10's value), and agree on the sign."}, "landing_from_above": {"height_A": -0.02, "nearest_neighbours_A": {"Se": [2.4, 2.4, 2.44], "Mo": [2.78, 2.78]}, "guest_hirshfeld_moment_muB": 0.05, "guest_bader_charge_e": -0.33, "largest_move_of_a_sheet_atom_A": 0.51, "cell_moment_muB": {"r²SCAN+rVV10": 1.0, "HSE06+rVV10": 1.0, "rev-vdW-DF2": 1.0, "RPBE": 1.0}, "highest_filled_and_lowest_empty_level_from_the_upper_vacuum_eV": {"r²SCAN+rVV10": [-5.32, -4.84], "HSE06+rVV10": [-5.6, -4.62]}}, "landing_from_below": {"height_A": -0.43, "nearest_neighbours_A": {"Se": [2.4, 2.41, 2.41], "Mo": [2.88, 2.88]}, "guest_hirshfeld_moment_muB": 0.34, "guest_bader_charge_e": -0.33, "largest_move_of_a_sheet_atom_A": 0.83, "cell_moment_muB": {"r²SCAN+rVV10": 3.0, "HSE06+rVV10": 3.0, "rev-vdW-DF2": 1.0, "RPBE": 1.0}, "highest_filled_and_lowest_empty_level_from_the_upper_vacuum_eV": {"r²SCAN+rVV10": [-5.25, -4.94], "HSE06+rVV10": [-5.55, -4.81]}}, "top_of_the_path": {"height_A": -0.09, "nearest_neighbours_A": {"Se": [2.41, 2.41, 2.41], "Mo": [2.95, 2.95]}, "guest_hirshfeld_moment_muB": 0.13, "guest_bader_charge_e": -0.34, "largest_move_of_a_sheet_atom_A": 0.61, "cell_moment_muB": {"r²SCAN+rVV10": 1.0, "HSE06+rVV10": 1.0, "rev-vdW-DF2": 1.0, "RPBE": 1.0}, "highest_filled_and_lowest_empty_level_from_the_upper_vacuum_eV": {"r²SCAN+rVV10": [-5.23, -4.95], "HSE06+rVV10": [-5.59, -4.83]}, "energy_of_bending_the_sheet_alone_eV": 1.37}, "path": {"about": "From above to below, in r²SCAN+rVV10, without the finer mesh. Energies count from the landing from above, and the images' include the smearing's entropy.", "steps": [{"minimum_eV": 0.0, "height_A": -0.02, "nearest_neighbours_A": {"Se": [2.4, 2.4, 2.44], "Mo": [2.78, 2.78]}}, {"hop": "climbed", "top_eV": 0.19, "images_height_A": [-0.02, -0.09, -0.2, -0.38, -0.43], "images_eV": [0.0, 0.22, 0.2, 0.11, 0.08], "images_cell_moment_muB": [1.0, 3.0, 1.0, 3.0, 3.0]}, {"minimum_eV": 0.08, "height_A": -0.43, "nearest_neighbours_A": {"Se": [2.4, 2.41, 2.41], "Mo": [2.88, 2.88]}}], "crosses_this_far_from_the_axis_A": 0.5}, "structures": {"about": "Cartesian positions in Å, from r²SCAN+rVV10, of the guest and of 24 of the sheet's atoms about its way.", "cell": [[14.866, 8.583, 0.0], [-14.866, 8.583, 0.0], [0.0, 0.0, 17.0]], "empty": ["Mo 3.38 0.04 -0.09", "Se 4.93 -0.96 1.61", "Se 4.98 -0.91 -1.74", "Se -3.30 1.85 1.64", "Se -3.29 1.95 -1.73", "Se 1.49 -0.78 -1.33", "Mo -1.69 2.83 -0.02", "Se 0.00 1.38 0.90", "Mo 1.69 2.83 -0.02", "Se 3.30 1.85 1.64", "Se 3.29 1.95 -1.73", "Se 1.67 4.68 1.64", "Mo -1.67 -2.89 -0.21", "Se 0.00 -3.60 1.54", "Se 0.00 -3.84 -1.81", "Mo 1.67 -2.88 -0.21", "Se 3.24 -3.75 1.56", "Se 3.32 -3.85 -1.78", "Se -3.24 -3.75 1.56", "Se -3.32 -3.85 -1.78", "Se -4.93 -0.96 1.61", "Se -4.98 -0.91 -1.74", "Mo -3.38 0.04 -0.09", "Se -1.49 -0.77 -1.32"], "landing_from_above": ["Ir 0.00 -0.53 -0.07", "Mo 3.24 -0.02 -0.15", "Se 4.84 -0.95 1.57", "Se 4.95 -0.92 -1.74", "Se -3.26 1.79 1.63", "Se -3.23 1.94 -1.71", "Se 1.62 -0.86 -1.81", "Mo -1.64 2.79 0.00", "Se 0.00 1.45 1.35", "Mo 1.64 2.79 0.00", "Se 3.26 1.79 1.63", "Se 3.23 1.94 -1.71", "Se 1.66 4.67 1.67", "Mo -1.65 -2.75 -0.20", "Se 0.00 -3.53 1.52", "Se 0.00 -3.83 -1.80", "Mo 1.65 -2.75 -0.20", "Se 3.22 -3.69 1.55", "Se 3.30 -3.83 -1.77", "Se -3.22 -3.69 1.55", "Se -3.30 -3.83 -1.77", "Se -4.84 -0.95 1.57", "Se -4.95 -0.92 -1.74", "Mo -3.24 -0.02 -0.15", "Se -1.62 -0.86 -1.81"], "landing_from_below": ["Ir 0.00 0.36 -0.33", "Mo 3.26 -0.01 -0.12", "Se 4.86 -0.95 1.58", "Se 4.93 -0.92 -1.75", "Se -3.26 1.82 1.62", "Se -3.22 1.93 -1.70", "Se 1.56 -0.81 -1.75", "Mo -1.57 2.74 0.04", "Se 0.00 1.67 1.67", "Mo 1.57 2.74 0.04", "Se 3.26 1.82 1.63", "Se 3.22 1.93 -1.70", "Se 1.66 4.68 1.67", "Mo -1.60 -2.79 -0.18", "Se 0.00 -3.60 1.55", "Se 0.00 -3.81 -1.80", "Mo 1.60 -2.80 -0.18", "Se 3.21 -3.71 1.55", "Se 3.27 -3.80 -1.76", "Se -3.21 -3.71 1.55", "Se -3.27 -3.80 -1.76", "Se -4.86 -0.95 1.58", "Se -4.93 -0.92 -1.75", "Mo -3.26 -0.01 -0.12", "Se -1.56 -0.81 -1.75"], "top_of_the_path": ["Ir 0.00 -0.28 -0.12", "Mo 3.20 -0.03 -0.14", "Se 4.83 -0.95 1.57", "Se 4.93 -0.92 -1.74", "Se -3.25 1.80 1.63", "Se -3.22 1.92 -1.70", "Se 1.59 -0.86 -1.83", "Mo -1.61 2.77 0.02", "Se 0.00 1.51 1.49", "Mo 1.61 2.77 0.02", "Se 3.25 1.80 1.63", "Se 3.22 1.92 -1.70", "Se 1.66 4.67 1.68", "Mo -1.61 -2.75 -0.21", "Se 0.00 -3.53 1.54", "Se 0.00 -3.82 -1.81", "Mo 1.61 -2.75 -0.21", "Se 3.20 -3.69 1.53", "Se 3.29 -3.81 -1.77", "Se -3.20 -3.69 1.53", "Se -3.29 -3.81 -1.77", "Se -4.83 -0.95 1.57", "Se -4.93 -0.91 -1.74", "Mo -3.20 -0.02 -0.14", "Se -1.59 -0.86 -1.83"]}, "notes_on_the_results": {"doubts": ["The top is a crossing of two electronic states, and not a smooth saddle. Other functionals would put that crossing elsewhere, so their single points there are probably too low."]}, "run_times": ["relaxation with r²SCAN+rVV10 in our DFT code (3 atoms): 7 s on 8 vCPUs (AMD EPYC).", "starting structures, relaxed by the learned potential PET-MAD-S 1.6 (77 atoms): 65 s on 4 vCPUs (AMD EPYC).", "r²SCAN+rVV10 relaxations in our DFT code, with searches for lower electronic states, 30 runs (77 to 78 atoms): 201 to 2,616 s each on 16 vCPUs (AMD EPYC).", "a search for resting places and paths, by the learned potential PET-MAD-S 1.6 (78 atoms): 224 s on 8 vCPUs (AMD EPYC).", "r²SCAN+rVV10 climbing elastic band in our DFT code, with a search for lower electronic states at its top (78 atoms): 4,552 s on 16 vCPUs (AMD EPYC).", "single points in our DFT code, with searches for lower electronic states, by r²SCAN+rVV10, rev-vdW-DF2, RPBE, 5 runs (1 to 78 atoms): 139 to 3,664 s each on 16 vCPUs (AMD EPYC).", "HSE06+rVV10 single point in our DFT code, started from r²SCAN+rVV10's, with searches for lower electronic states, 5 runs (1 to 78 atoms): 32 to 158 s each on one H200.", "single points in our DFT code, with searches for lower electronic states, by r²SCAN+rVV10 (77 atoms): 1,177 s on 16 vCPUs (AMD EPYC).", "r²SCAN+rVV10 relaxation of the solid metal in our DFT code (1 atoms): 9 s on 8 vCPUs (AMD EPYC)."]}